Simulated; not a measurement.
{"material": "amorphous Ge₄₈Sb₁₄Se₂₇Te₁₁", "family": "infrared chalcogenide glasses", "design": {"base": "Ge", "second": "Se", "second_percent": 27, "third": "Sb", "third_percent": 14, "fourth": "Te", "fourth_percent": 11}, "nominal_atomic_percent": {"Ge": 48.0, "Sb": 14.0, "Se": 27.0, "Te": 11.0}, "method": "A learned potential (a NEP) cooled 6 melts of about 100 atoms (starting temperature 1200 K) at 0.7 K/ps, under 0.3 GPa, and another, PET-MAD, annealed them. r²SCAN+rVV10 then relaxed each glass's atoms and volume at 0 K. The melts were cooled under a load, which was chosen to bring six trial glasses near their measured densities. So fast a quench leaves more disorder than a real glass has, and the composition may really crystallise or unmix. The cells were relaxed in r²SCAN+rVV10 at one k-point, without spin, first by VASP and then more tightly by our DFT code, which moved a cell's atoms by up to 0.63 Å. The density, the neighbours, the spectrum and HSE06's levels are our DFT code's, of the cells as it left them. The moduli, the formation energy and any dielectric constant are VASP's, of the cells as VASP had left them. A cell counts as relaxed if no force is over 0.15 eV/Å. A learned potential proposes how the ions follow a strain or a field, and directions in which it slides are pinned. That can leave one cell's modulus a fifth too high. The moduli are Voigt's averages, an upper bound. Neighbours are counted within 0.4 Å of the sum of their covalent radii but not across four-membered rings, and their means are over the atoms. The mean bond length averages each kind of bond's median. The formation energy is from the elements' crystals and molecules, whose runs had their own cutoff and k-meshes, with no correction. The electrons' responses are plain r²SCAN's. The spectrum is our DFT code's, of independent electrons on a 2×2×2 mesh, with the empty bands raised by HSE06's shift. Tauc's line is fitted where α is 100,000 to 400,000 per cm. The index is at 1550 nm, from that spectrum alone. The index leaves out the defects' absorption, below the Tauc gap or under 0.25 eV in r²SCAN. A nearly gapless cell's index can be a fifth from the others'. In plain r²SCAN the mean gap of the cells is 0.45 eV at Γ, but 0.15 eV on the spectrum's mesh, so a gap at Γ can overstate a cell's band gap.", "check_against_measurements": {"summary": "Against measurements on chalcogenide films and glasses, this method's mean error, and its root-mean-square error in a change, were: density 3% low and 4% (32 cases, and 1 with no value); Young's modulus 14% low and 20% (32 cases); index 7% high and 11% (18 cases); dielectric constant κ 4% high and 24% (8 cases, and 2 with no value); Tauc gap 22% low and 29% (27 cases). Over amorphous materials of all sorts, they were 1% high and 2% for 50 bond lengths, and 1% high and 13% for 53 coordination numbers. Between like materials the Tauc gap did no better than predicting no change. There were too few cases to judge dielectric constant κ. No formation energy or thermal conductivity was compared. The check didn't have our DFT code's relaxation, spectra and levels, so the errors with those are untested.", "properties": {"density": {"bar": "met", "least_change_taken_as_resolved": "10%"}, "Young's modulus": {"bar": "missed, with an error in a change of 20%, against a bar of 13% and 44% for predicting no change", "least_change_taken_as_resolved": "22%"}, "refractive index": {"bar": "missed, with an error in a change of 11%, against a bar of 3.5% and 22% for predicting no change", "least_change_taken_as_resolved": "13%"}, "mean bond length": {"bar": "missed, with an error in a change of 2.7% among films, against a bar of 2% and 22% for predicting no change", "least_change_taken_as_resolved": "4%"}, "mean coordination number": {"bar": "missed, with an error in a change of 13% (15% among films), against a bar of 10% and 69% for predicting no change", "least_change_taken_as_resolved": "17%"}}, "failed": {"Tauc gap, between like materials": "an error in a change of 29%, against a bar of 9% and 24% for predicting no change"}}, "density_g_per_cm3": {"mean": 5.228, "standard_error": 0.019, "cells": 6}, "youngs_modulus_gpa": null, "refractive_index": null, "tauc_gap_ev": {"mean": 0.441, "standard_error": 0.043, "cells": 6}, "mean_coordination": {"mean": 3.167, "standard_error": 0.016, "cells": 6}, "mean_bond_length_angstrom": {"mean": 2.567, "standard_error": 0.003, "cells": 6}, "formation_energy_ev_per_atom": {"mean": -0.004, "standard_error": 0.004, "cells": 6}, "reuss_lower_bound_on_youngs_modulus_gpa": null, "neighbours": {"Ge": {"Ge": {"number": 1.715, "median_distance_angstrom": 2.506}, "Sb": {"number": 0.503, "median_distance_angstrom": 2.698}, "Se": {"number": 1.146, "median_distance_angstrom": 2.433}, "Te": {"number": 0.455, "median_distance_angstrom": 2.682}}, "Sb": {"Ge": {"number": 1.726, "median_distance_angstrom": 2.698}, "Sb": {"number": 0.667, "median_distance_angstrom": 2.905}, "Se": {"number": 0.429, "median_distance_angstrom": 2.672}, "Te": {"number": 0.393, "median_distance_angstrom": 2.91}}, "Se": {"Ge": {"number": 2.037, "median_distance_angstrom": 2.433}, "Sb": {"number": 0.222, "median_distance_angstrom": 2.672}}, "Te": {"Ge": {"number": 1.985, "median_distance_angstrom": 2.682}, "Sb": {"number": 0.5, "median_distance_angstrom": 2.91}}}, "spectrum": {"note": "Near and below the gap it includes the defect states that so fast a quench leaves. There one cell's transition can dominate, and so coarse a mesh can exaggerate it. Points that those lowest transitions dominate are left out.", "photon_energy_ev": [0.9, 1.4, 1.9, 2.4, 2.9, 3.4], "epsilon_2": [6.564, 9.53, 12.006, 13.601, 14.487, 14.849]}, "each_cells_hse06_gap_between_levels_at_gamma_ev": [0.577, 0.691, 0.652, 0.756, 0.454, 0.854], "hse06_shift_of_the_spectrum_ev": 0.269, "each_cells_refractive_index": [4.181, null, null, null, 4.489, 4.364], "notes_on_the_results": {"why_null": "Values of refractive_index and each_cells_refractive_index that aren't known to be sound are left out. Values of youngs_modulus_gpa and reuss_lower_bound_on_youngs_modulus_gpa that aren't known to be sound are left out.", "remarks": ["Cell 1 gave no response to a field. The electrons didn't reach self-consistency.", "Cell 2 gave no response to a field. As VASP had left it, its gap in r²SCAN is under 0.25 eV on the spectrum's finer mesh, which is too narrow for a finite field, and its response is left out.", "Cell 3 gave no response to a field. As VASP had left it, its gap in r²SCAN is under 0.25 eV on the spectrum's finer mesh, which is too narrow for a finite field, and its response is left out.", "Cell 4 gave no response to a field. As VASP had left it, its gap in r²SCAN is under 0.25 eV on the spectrum's finer mesh, which is too narrow for a finite field, and its response is left out.", "HSE06's highest filled and lowest empty levels at Γ may be a defect's.", "HSE06's shift is how much further apart it puts the six levels on each side of the gap, on average, than r²SCAN does.", "Tauc's line is fitted to the cells' mean r²SCAN spectrum of independent electrons, raised by HSE06's shift, where α is 100,000 to 400,000 cm⁻¹.", "The cells that have a spectrum have a mean density of 5.228 g/cm³."]}, "run_times": ["melt and quench on a learned NEP in LAMMPS, and an anneal on PET-MAD-S 1.6, 6 runs (100 atoms): 722 to 1,275 s each on 4 vCPUs (AMD EPYC, Intel Xeon).", "r²SCAN+rVV10 relaxation in our DFT code, 6 runs (100 atoms): 55 to 204 s each on 8 vCPUs (AMD EPYC, Intel Xeon).", "r²SCAN optical spectrum and HSE06 levels in our DFT code, 6 runs (100 atoms): 100 to 129 s each on 16 vCPUs (AMD EPYC)."]}